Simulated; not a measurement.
{"formula": "Ag3SbSe4", "space_group": "I-42m", "property": "electric field gradients and quadrupole couplings", "method": {"name": "r²SCAN+rVV10", "program": "dft", "known_error": "In our tests on 74 crystals, 83 quadrupole couplings of various elements lay typically 10% from the measured ones, and within 25% four times in five, though small ones can be far off."}, "notes": ["The gradients are for atoms at rest. Vzz is the tensor's principal value of largest size. A coupling is the size of eQVzz/h, for the isotope's tabulated quadrupole moment Q (Stone, IAEA, INDC(NDS)-0833, 2021). A site's number counts its element's sites in the structure's order.", "Spin–orbit coupling is left out, which can move the gradients at and beside Sb. In our tests it moved some heavy elements' by next to nothing, and Bi's in Bi₂Se₃ by over half.", "The remaining notes are on the crystal's structure and ground state.", "r²SCAN+rVV10 puts Cu's and Ag's filled d levels too high, so such a compound's gap is typically 0.6 to 1.1 eV too narrow, and can close."], "caution": "Some of these results are doubtful; see the notes after them.", "structure": {"cell": {"a": 6.041, "c": 11.893}, "sites": [["Ag", "2a", 0, 0, 0], ["Ag", "4d", 0, 0.5, 0.25], ["Sb", "2b", 0, 0, 0.5], ["Se", "8i", 0.2413, 0.2413, 0.3765]], "relaxed_in": "r²SCAN+rVV10", "starting_structure": "a calculated one from the Alexandria database"}, "values": {"sites": {"Ag1": {"Vzz_1e21_V_per_m2": 6.23, "asymmetry": 0.0}, "Ag2": {"Vzz_1e21_V_per_m2": -2.22, "asymmetry": 0.0}, "Sb": {"Vzz_1e21_V_per_m2": 0.63, "asymmetry": 0.0, "Vzz_axis": "along c", "isotope": "121Sb", "quadrupole_coupling_size_MHz": 8.25, "highest_NQR_line_MHz": 2.48}, "Se": {"Vzz_1e21_V_per_m2": 39.4, "asymmetry": 0.06}}}, "ground_state": {"method": "r²SCAN+rVV10", "program": "dft", "energy_above_hull_meV_per_atom": 52, "magnetic_order": "none"}, "notes_on_the_results": {"notes": ["By Löwdin's projections, Sb's p orbital along the axis of Vzz holds 0.85 electrons, and the two across it 0.86 each on average. These counts move charge from anions to cations, so they compare only between sites with like neighbours, and to about 0.03 electron. So small an imbalance says little about the gradient.", "At Ag1, Ag2 and Se, a coarser mesh of k-points may change the gradient by up to a quarter, or by 0.04 × 10²¹ V/m² where it is small."]}, "run_times": {"this_property": ["r²SCAN+rVV10 single point with electric field gradients, 2 runs (8 atoms): 10 s (864 k-points) and 23 s (2,025 k-points) on 16 vCPUs.", "r²SCAN+rVV10 single point (8 atoms, 432 k-points): 25 s on 4 vCPUs (AMD EPYC).", "Together these used 10 vCPU-minutes."]}}